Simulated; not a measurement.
{"formula": "Tl2P2S6", "space_group": "Immm", "property": "refractive index and optical absorption", "method": {"name": "r²SCAN by independent particles, moved to HSE06's gap, without excitons, local fields, phonons or spin–orbit coupling", "program": "dft", "known_error": "In our tests on 54 crystals with direct gaps over 1.2 eV, it missed the refractive index measured below the gap by 3% on average, while Abbe numbers were about a quarter too high, and absorption near the edge was often only half the measured."}, "notes": ["Local fields, which are strong in a molecule or a molecular ion, would lower the index most along its bonds, and can halve the birefringence. If p, d or f levels of Tl form a band edge, spin–orbit coupling mixes them, which can brighten a weak or forbidden transition, though not one that parity forbids, and can shrink the spread between polarisations.", "The onsets share the error of HSE06's gap. In our tests on 150 semiconductors to which it gave 1 to 4 eV, HSE06 missed the measured gap by 0.3 eV on average, and was up to about 1 eV too narrow in ionic ones.", "Coordinates of k are in the reciprocal axes of the conventional cell.", "The remaining notes are on the crystal's structure and ground state.", "The gap in r²SCAN is typically 20 to 30% too narrow, by our tests."], "values": {"refractive_index_at_long_wavelengths": 2.36, "electronic_permittivity": 5.58, "refractive_index_at_589_nm": 2.49, "refractive_index_at_589_nm_by_polarisation": {"along a": 2.56, "along b": 2.35, "along c": 2.57}, "birefringence_at_long_wavelengths": 0.186, "birefringence_at_589_nm": 0.213, "abbe_number": null, "onset_of_direct_absorption_at_1_per_μm_eV": 2.98, "onset_above_band_gap_eV": 0.25, "onset_of_direct_absorption_at_10_per_μm_eV": 3.56, "direct_absorption_at_589_nm_per_μm": 0, "efficiency_of_an_ideal_solar_cell_0.5_μm_thick_by_direct_absorption_percent": 5.7}, "structure": {"cell": {"a": 6.982, "b": 8.075, "c": 9.08}, "sites": [["Tl", "4g", 0, 0.2592, 0], ["P", "4i", 0, 0, 0.3374], ["S", "4h", 0, 0.1927, 0.5], ["S", "8m", 0.2406, 0, 0.2227]], "relaxed_in": "r²SCAN", "starting_structure": "a measured one from the Crystallography Open Database"}, "ground_state": {"method": "r²SCAN", "program": "dft", "energy_above_hull_meV_per_atom": 0, "magnetic_order": "none"}, "notes_on_the_results": {"notes": ["Every transition is moved up by 0.71 eV, which makes the least direct gap 2.74 eV, as in HSE06. That is also its band gap.", "The transition across r²SCAN's least direct gap, at the zone-boundary point k = (0, 0.5, 0.5), is forbidden or nearly so: its Kane energy 2|p|²/m is under 0.01 eV. The first transition at that point whose mean Kane energy is 1 eV or more lies 1.54 eV higher.", "Some polarisation reaches 1 per μm at 2.79 eV, and at 3.13 eV all of them do, a spread of 0.34 eV. By axis, it is first reached at 2.79 eV along a, 3.13 eV along b and 3.07 eV along c.", "Up to 10 eV, the mean ε₂, smoothed, has peaks of 11 at 5.7 eV and 6.8 at 8.3 eV.", "The mean index rises by 0.1204 from 656 to 486 nm, for an Abbe number of 12.4, which doesn't count, since the crystal absorbs at or near those wavelengths.", "Sunlight (AM1.5G) offers 3.7 mA/cm² above the band gap of 2.73 eV, of which a film 500 nm thick on a mirror, with no reflection at its front, absorbs 2.6. With only the radiative loss of a perfect absorber with that gap, a film's efficiency would be 5.7%."]}, "run_times": {"this_property": ["HSE06 single point with band energies (10 atoms, 45 k-points, bands at 8 k-points): 23 s on 16 vCPUs (AMD EPYC).", "r²SCAN single point with independent-particle optics, 2 runs (10 atoms, 4×4×4 k-mesh): 8 s (1 k-point for the optics, 19 empty bands) and 75 s (47 empty bands) on 4 vCPUs (AMD EPYC).", "Together these used 12 vCPU-minutes."]}}